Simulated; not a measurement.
{"formula": "TaVSe3", "space_group": "C2/m", "property": "Bader charges", "method": {"name": "r²SCAN+rVV10, with Bader's analysis of the density", "program": "our DFT code", "known_error": "In our tests on over 100 crystals, our DFT code's and VASP's mean charges of an element differed by 0.01 e in the median, and by about 0.3 e at most, in perchlorates, where our DFT code's match a calculation with all the electrons."}, "notes": ["Sites are numbered by element in the order of the structure's list, and are given only where an element's atoms differ by 0.05 e or more.", "A Bader charge is not an oxidation state: in a salt it's usually smaller, and in an alloy it also counts how the atoms share the space.", "Our own script averages the atoms' charges, and gives any maximum of the density on a bond between two like atoms of a non-metal or metalloid to those atoms.", "Electrons between the atoms, as in an electride, count as an atom's unless the density has a maximum there.", "The values leave out spin–orbit coupling."], "caution": "The crystal's structure or ground state is in some doubt; see the notes after the results.", "structure": {"cell": {"a": 13.273, "b": 3.259, "c": 11.716, "beta": 123.93}, "sites": [["Ta", "4i", 0.089, 0, 0.1452], ["V", "4i", 0.255, 0, 0.608], ["Se", "4i", 0.0898, 0, 0.3628], ["Se", "4i", 0.3211, 0, 0.3004], ["Se", "4i", 0.3942, 0, 0.0264]], "relaxed_in": "r²SCAN+rVV10", "starting_structure": "a calculated one from the Open Quantum Materials Database"}, "values": {"mean_charges_e": {"Ta": 1.36, "V": 1.12, "Se": -0.83}, "charges_of_unlike_sites_e": {"Se1": -0.89, "Se2": -0.76, "Se3": -0.82}, "mean_basin_volumes_Å3": {"Ta": 14.2, "V": 10.5, "Se": 26.8}}, "ground_state": {"method": "r²SCAN+rVV10", "program": "our DFT code", "energy_above_hull_meV_per_atom": 150, "magnetic_order": "antiferromagnetic"}, "notes_on_the_results": {"notes": ["The remaining notes are on the crystal's structure and ground state.", "DFT often gives a metal weak moments that the real one lacks, so this one's may not be real.", "The ground state's bands, in r²SCAN+rVV10, touch or overlap only slightly, and that functional can close a real gap."]}, "run_times": {"this_property": ["Our DFT code, r²SCAN+rVV10 single point with Bader charges (20 atoms, 270 k-points, spin-polarised): 4.7 min on 16 vCPUs (AMD EPYC)."]}}